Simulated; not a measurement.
{"formula": "Mg2Rh3Sn2", "space_group": "R3m", "property": "electric field gradients and quadrupole couplings", "method": {"name": "r²SCAN", "program": "dft", "known_error": "In our tests on 74 crystals, 83 quadrupole couplings of various elements lay typically 10% from the measured ones, and within 25% four times in five, though small ones can be far off."}, "notes": ["The gradients are for atoms at rest. Vzz is the tensor's principal value of largest size. A coupling is the size of eQVzz/h, for the isotope's tabulated quadrupole moment Q (Stone, IAEA, INDC(NDS)-0833, 2021). A site's number counts its element's sites in the structure's order.", "Spin–orbit coupling is left out, which can move the gradients at and beside Sn. In our tests it moved some heavy elements' by next to nothing, and Bi's in Bi₂Se₃ by over half."], "structure": {"cell": {"a": 4.432, "c": 21.458}, "sites": [["Mg", "3a", 0, 0, 0], ["Mg", "3a", 0, 0, 0.489], ["Rh", "3a", 0, 0, 0.1243], ["Rh", "3a", 0, 0, 0.616], ["Rh", "3a", 0, 0, 0.8713], ["Sn", "3a", 0, 0, 0.2496], ["Sn", "3a", 0, 0, 0.7431]], "relaxed_in": "r²SCAN", "starting_structure": "a calculated one from the Open Quantum Materials Database"}, "values": {"sites": {"Mg1": {"Vzz_1e21_V_per_m2": -1.69, "asymmetry": 0.0, "Vzz_axis": "along c (towards a neighbouring Rh)", "isotope": "25Mg", "quadrupole_coupling_size_MHz": 8.15, "highest_NQR_line_MHz": 2.44}, "Mg2": {"Vzz_1e21_V_per_m2": 1.36, "asymmetry": 0.0, "Vzz_axis": "along c (towards a neighbouring Rh)", "isotope": "25Mg", "quadrupole_coupling_size_MHz": 6.56, "highest_NQR_line_MHz": 1.97}, "Rh1": {"Vzz_1e21_V_per_m2": 1.3, "asymmetry": 0.0}, "Rh2": {"Vzz_1e21_V_per_m2": -2.42, "asymmetry": 0.0}, "Rh3": {"Vzz_1e21_V_per_m2": -1.1, "asymmetry": 0.0}, "Sn1": {"Vzz_1e21_V_per_m2": 9.65, "asymmetry": 0.0}, "Sn2": {"Vzz_1e21_V_per_m2": -9.08, "asymmetry": 0.0}}}, "ground_state": {"method": "r²SCAN", "program": "dft", "energy_above_hull_meV_per_atom": 0, "magnetic_order": "none"}, "notes_on_the_results": {"notes": ["At Rh1, Rh2, Rh3, Sn1 and Sn2, a coarser mesh of k-points may change the gradient by up to a quarter, or by 0.04 × 10²¹ V/m² where it is small."]}, "run_times": {"this_property": ["r²SCAN single point with electric field gradients (7 atoms, 4,000 k-points): 17 s on 16 vCPUs (AMD EPYC).", "r²SCAN single point with electric field gradients (7 atoms, 1,568 k-points): 34 s on 4 vCPUs (AMD EPYC).", "Together these used 6.8 vCPU-minutes."]}}